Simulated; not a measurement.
{"formula": "Zn2Sn2As3N", "space_group": "C2", "property": "point defect", "of": {"defect": "O on As's site", "site": ["As", "2a", 0, 0.7284, 0]}, "method": {"name": "HSE06 supercell at one k-point, with the atoms held where r²SCAN left them after a search in PBEsol, and corrected for its size", "program": "VASP 6.6.1, with our DFT code for the band gap and the permittivities, and pydefect 0.10.1 for the correction", "known_error": "Twenty donors' levels were 0.13 eV from measured ones on average, but the eight deeper than 0.1 eV were 0.3 off and the worst 1.2; those tests had no host whose gap r²SCAN closes."}, "notes": ["A shallow level's depth isn't the hybrid's own, since the model takes its mass and permittivity from the study in r²SCAN.", "The values leave out spin–orbit coupling."], "caution": "Some of these results are doubtful; see the notes after them.", "values": {"host_band_gap_eV": 0.28, "stable_charges": [1, 0], "transition_levels": [{"charges": "+1/0", "above_valence_band_eV": 0.28, "below_conduction_band_eV": 0.0, "kind": "shallow donor"}]}, "structure": {"cell": {"a": 12.356, "b": 5.621, "c": 5.576, "beta": 116.45}, "sites": [["Zn", "4c", 0.1066, 0, 0.8103], ["Sn", "4c", 0.1169, 0.4271, 0.3949], ["As", "2a", 0, 0.7284, 0], ["As", "4c", 0.2488, 0.7098, 0.7829], ["N", "2b", 0, 0.2142, 0.5]], "relaxed_in": "r²SCAN", "starting_structure": "a calculated one from the Open Quantum Materials Database"}, "ground_state": {"method": "r²SCAN", "program": "our DFT code", "energy_above_hull_meV_per_atom": 92, "magnetic_order": "none"}, "notes_on_the_results": {"notes": ["Charges from +1 to −1 were calculated, in a supercell of 48 atoms whose images lie 10.5 Å apart. There, at one mean-value k-point, away from Γ, VASP relaxed twelve defect structures with PBEsol, and then, with r²SCAN, the best at each charge that the defect held. A relaxation stops, often at its first step in the second functional, once it is predicted to gain under 4 meV more in the first or 8 meV in the second, and that gain is counted. One that runs out of steps may have up to 50 meV left. The size correction (after Kumagai and Oba) uses a static permittivity of 16 to 21 by axis, from our DFT code's perturbation theory with r²SCAN. That functional gives this crystal next to no gap, so the permittivity is a rough one, from a coarse k-mesh that avoids the points of high symmetry. Of two sites it is on the one that is lowest at a charge of +1, by 0.09 eV in PBEsol. Its other charges were started only there, and on another site its levels may differ.", "VASP then ran HSE06 on two of the defect's structures and on the perfect cell, with the atoms held. Those are the states that were stable in r²SCAN or might become so, and the hybrid hasn't tested any other charge. The valence-band top is the perfect cell's highest level, moved by r²SCAN's step from its k-point to the true top, and the gap of 0.3 eV is HSE06's by our DFT code.", "As the Fermi level rises through the gap, the defect's charge goes from +1 to 0. (+1/0) is shallow: no deeper state of its electron was found, and a hydrogen-like model with a calculated band mass of 0.072 free-electron masses binds it by under 0.01 eV. No negative state was found to be stable in the gap.", "Counting from the valence-band top, the study from r²SCAN's energies, in the same gap, has (+1/0) shallow, under 0.01 eV from the conduction-band bottom by a hydrogen-like model.", "At a charge of +1, it has 2 Sn at 2.02 Å, where As had 2 Zn at 2.53 Å and 2 Sn at 2.64 Å (of which 2 Zn are now 3.55 Å away), and lies 1.0 Å off the site.", "In HSE06 some of the charge is in a band at a charge of 0, so that state is left out.", "These further numbers aren't settled. A state at a charge of 0 isn't counted, since some of the charge is in a band. If it is counted, then by HSE06's own states, at +1 and 0, (+1/0) lies 0.82 eV inside the conduction band. The energy of so spread an electron depends on the cell. At its one k-point, the perfect crystal's lowest empty level lies 1.12 eV above the conduction-band bottom, and the electron gains up to 0.13 eV by exchange with itself.", "With so narrow a gap in r²SCAN the bands are far from parabolic, so the band mass is rough, and so is a shallow level's depth. Only the nearest neighbours are listed, so longer bonds may be left out.", "In r²SCAN the crystal's bands meet or nearly do, so its step to the valence-band top is rough.", "The remaining notes are on the crystal's structure and ground state.", "The ground state's bands, in r²SCAN, touch or overlap only slightly, and that functional can close a real gap."]}, "run_times": {"this_property": ["Our DFT code, r²SCAN single point (8 atoms, 48 k-points): 9 s on 4 vCPUs (Intel Xeon Platinum 8488C).", "Our DFT code, HSE06 single point with band energies, 3 runs (8 atoms, 5×5×5 k-mesh): from 2.7 min (bands at 2 k-points) to 3.3 min (bands at 5 k-points) on 16 vCPUs (AMD EPYC), summing to 9.0 min.", "Our DFT code, r²SCAN single point with band energies (8 atoms, 135 k-points, bands at 4 k-points): 19 s on 4 vCPUs (Intel Xeon Platinum 8488C).", "Our DFT code, r²SCAN DFPT permittivity and Born charges with their ground state (8 atoms, 48 k-points): 7.2 min on 4 vCPUs (AMD EPYC).", "Our DFT code, r²SCAN DFPT Γ-point phonons with their ground state (8 atoms, 48 k-points): 38 min on 4 vCPUs (Intel Xeon 6975P-C).", "pydefect, finite-size charge corrections, 12 runs: 1 to 3 s each on 4 vCPUs (AMD EPYC), summing to 25 s.", "Its runs, timed or not, include those on the perfect crystal, and the semilocal search for the defect's structures."]}}